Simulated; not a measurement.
{"formula": "CuIn2AsS2", "space_group": "I-4m2", "property": "surface energy and work function", "of": {"face": "(1 0 1)", "terminations": ["S, with In at 0.35 Å beneath it as cut", "In, with As at 0.38 Å beneath it as cut"]}, "method": {"name": "r²SCAN on a slab", "program": "dft", "known_error": "In our r²SCAN tests, work functions were 0.2 eV too low on average and up to 0.7 (37 faces of 16 crystals), and five elements' mean surface energies within 21% of measurement; compounds' are untested."}, "notes": ["The surface stress is rough: in our test on one face of a metal, it went from 0.8 to 1.9 N/m with the mesh and the thickness.", "The cut breaks 2.8 Cu–S (2.34 Å), 2.8 In–As (2.60 Å) and 2.8 In–S (2.52 Å) bonds per nm², for the two new faces together.", "The slab's two sides differ, so its energy and stress are their means, and any pair of numbers is in the order of the terminations.", "The slab is bare and stoichiometric. A learned potential (PET-OMat) chose its cut and starting positions, from which r²SCAN relaxed it, with its middle held. A reconstruction may have been missed, and no other thickness was tried.", "The remaining notes are on the crystal's structure and ground state.", "r²SCAN puts Cu's and Ag's filled d levels too high, so such a compound's gap is typically 0.6 to 1.1 eV too narrow, and can close."], "structure": {"cell": {"a": 4.098, "c": 16.815}, "sites": [["Cu", "2a", 0, 0, 0], ["In", "4e", 0, 0, 0.345], ["As", "2c", 0, 0.5, 0.25], ["S", "4f", 0, 0.5, 0.5676]], "relaxed_in": "r²SCAN", "starting_structure": "a calculated one, made by putting other elements into a structure from the Materials Project or the Crystallography Open Database and relaxing it with the learned potential PET-OMat", "slab": {"atoms": 24, "thickness_A": 15.9, "surface_cell": {"a": 4.1, "b": 8.89, "gamma": 103.3}}}, "values": {"mean_surface_energy_J_per_m2": 0.57, "work_function_eV": [4.81, 3.53], "mean_tensile_surface_stress_averaged_over_directions_N_per_m": 0.2, "outer_atoms_move_out_from_slab_middle_A": [{"S": 0.12}, {"In": -0.56}]}, "ground_state": {"method": "r²SCAN", "program": "dft", "energy_above_hull_meV_per_atom": 34, "magnetic_order": "none"}, "notes_on_the_results": {"notes": ["The slab has a gap of 0.11 eV, at whose middle the Fermi level is taken.", "Another cut of this face gives 0.57 J/m², as the mean of its two sides."]}, "run_times": {"this_property": ["The learned potential PET-OMat, first guess at the structure, which DFT may not use (6 atoms): 12 s on 4 vCPUs (AMD EPYC).", "The learned potential PET-OMat, screening and relaxations of candidate slabs, 3 runs (at most 112 atoms): from 78 s (1 face) to 4.0 min (13 faces) on 16 vCPUs (AMD EPYC), summing to 6.7 min.", "r²SCAN relaxation in a fixed cell (24 atoms, 49 k-points, cell with vacuum, 4 steps): 98 s on 4 vCPUs (Intel Xeon 6975P-C).", "r²SCAN relaxation in a fixed cell, 3 runs (cell with vacuum): from 54 s (24 atoms, 45 k-points, 5 steps) to 8.9 min (60 atoms, 20 k-points, 6 steps) on 16 vCPUs, summing to 11 min.", "r²SCAN single point, 6 runs: from 18 s (24 atoms, 100 k-points, cell with vacuum) to 5.6 min (60 atoms, 42 k-points, cell with vacuum) on 16 vCPUs, summing to 12 min.", "r²SCAN single point (6 atoms, 1,666 k-points): 3.0 min on 4 vCPUs (Intel Xeon).", "r²SCAN single point with band energies (24 atoms, 100 k-points, bands at 17 k-points, cell with vacuum): 3.5 min on 4 vCPUs (Intel Xeon Platinum 8488C).", "r²SCAN single point with band energies (24 atoms, 98 k-points, bands at 32 k-points, cell with vacuum): 2.7 min on 16 vCPUs (Intel Xeon).", "Together these used 9.4 vCPU-hours.", "These runs were for 4 cuts of its faces together."]}}